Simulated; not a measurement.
{"formula": "CsK2CdCl5", "space_group": "Immm", "property": "spin–orbit splittings at the band edges", "method": {"name": "r²SCAN with spin–orbit coupling", "program": "dft", "known_error": "In our tests on 11 semiconductors with no atom heavier than tellurium, r²SCAN's split-off energies were typically 5% under the measured ones (in Carrier and Wei, arXiv:cond-mat/0403409), while its gaps are usually too narrow, and its spin splittings have had only one test against measurement (Sakano et al., arXiv:1205.3005)."}, "notes": ["The bands, and so the gap, were made self-consistent with spin–orbit coupling, with no atom moved.", "The crystal has an inversion, which with time reversal keeps every level twofold, so no band's spins are split.", "Coordinates of k are in the reciprocal axes of the conventional cell.", "The remaining notes are on the crystal's structure and ground state.", "The gap of a halide in r²SCAN+rVV10 is typically 25 to 35% too narrow, by our tests."], "values": {"r²SCAN_gap_without_the_coupling_eV": 4.36, "r²SCAN_gap_with_the_coupling_eV": 4.36, "valence_top_at": "near k = (0.17, 0, 1)", "conduction_bottom_at": "Γ", "valence_spin_splitting_meV": 0, "valence_spin_splitting_coefficient_α_eV_Å": 0, "conduction_spin_splitting_meV": 0, "conduction_spin_splitting_coefficient_α_eV_Å": 0}, "structure": {"cell": {"a": 5.079, "b": 7.429, "c": 14.717}, "sites": [["Cs", "2a", 0, 0, 0], ["K", "4j", 0.5, 0, 0.2932], ["Cd", "2c", 0.5, 0.5, 0], ["Cl", "2d", 0.5, 0, 0.5], ["Cl", "8l", 0, 0.2429, 0.3694]], "relaxed_in": "r²SCAN+rVV10", "starting_structure": "a calculated one from the Alexandria database"}, "ground_state": {"method": "r²SCAN+rVV10", "program": "dft", "energy_above_hull_meV_per_atom": 19, "magnetic_order": "none"}, "notes_on_the_results": {"notes": ["Without the coupling, the valence edge at the zone-boundary point k = (0, 0, 1) has three levels within 273 meV. With it, the second pair of levels there lies 212 meV lower than the first, and the third 272 meV lower. The closest fit to one threefold level has a split-off energy of 19 meV. That doesn't count as a value, since unrelated levels can fit so small an energy by chance.", "Without the coupling, the conduction edge isn't a threefold level that lies clear of the other bands, so it gets no split-off energy."]}, "run_times": {"this_property": ["r²SCAN single point, 2 runs (9 atoms): 8 s (45 k-points) and 14 s (135 k-points) on 4 vCPUs (Intel Xeon).", "r²SCAN single point with band energies, 2 runs (9 atoms, 45 k-points): 19 s (bands at 43 k-points) and 20 s (bands at 11 k-points) on 4 vCPUs (Intel Xeon).", "r²SCAN+SOC single point with band energies (9 atoms, 45 k-points, with a search for the band edges over many further k-points): 7 s on 16 vCPUs (AMD EPYC).", "Together these used 5.9 vCPU-minutes."]}}